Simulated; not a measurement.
{"series": "surface segregation, as the cover changes (dopant: Ge; crystal: diamond; face: (001)-2×1)", "what_changes": "the cover", "about": "These values are gathered from the members' own records, and the series may have further members that aren't given here. A pair of members is compared in the methods that have both. The methods disagree on it if two put it in opposite orders, each by more than any stated margin, and it's otherwise too close to tell if one is within that margin. Signs are counted likewise. A percentage is null where the mean size is within the margin. Agreement between methods doesn't show that they're right.", "quantities": [{"quantity": "the segregation energy from a deep layer to the lowest site in the outermost layer of the atoms that it replaces, with any cover left in place, in eV", "methods_and_checks": ["Plane-wave PAW DFT on slabs in the DFT code, with no zero-point terms. The structures were relaxed with r²SCAN+rVV10, and any other method is a single point on those. This sort of step missed our check against measurements. Against 6 measured segregation enthalpies on Si(001) and Ge(001), r²SCAN+rVV10 was off by 0.29 eV on average (53% of their mean size), and too low in 4. On the same structures the error was 0.30 eV (53%) in HSE06-D3(BJ), 0.26 eV (47%) in rev-vdW-DF2, 0.28 eV (51%) in RPBE. Of 9 differences over 0.3 eV between those cases, r²SCAN+rVV10 had the right sign in 8, and was off by 0.39 eV (72%) on average. The references are all one laboratory's, from growth that may not have reached equilibrium, and no compound was checked. RPBE has no dispersion term, so can put a state that dispersion binds, as it does a large adsorbed molecule, far too high. The methods' agreement is therefore also counted without it. "], "members": [{"member": "H", "r²SCAN+rVV10": -4.64, "HSE06-D3(BJ)": -4.43, "rev-vdW-DF2": -4.66, "RPBE": -4.62, "ωB97M-V": -4.64}, {"member": "none", "note": "Its own record lists a doubt.", "r²SCAN+rVV10": -5.71, "HSE06-D3(BJ)": -5.38, "rev-vdW-DF2": -5.87, "RPBE": -5.96}], "agreement": {"margin": 0.03, "all methods but RPBE": {"on_each_member's_sign": {"agree": 2, "disagree": 0}, "on_each_pair's_order": {"agree": 1, "disagree": 0}}, "all methods": {"on_each_member's_sign": {"agree": 2, "disagree": 0}, "on_each_pair's_order": {"agree": 1, "disagree": 0}}, "HSE06-D3(BJ) against r²SCAN+rVV10": {"on_each_member's_sign": {"agree": 2, "disagree": 0}, "on_each_pair's_order": {"agree": 1, "disagree": 0}, "mean_difference": 0.27, "mean_absolute_difference_as_percent_of_the_mean_size": 5.2, "mean_absolute_difference_in_changes_between_members_as_percent_of_their_mean_size": 11.2}, "rev-vdW-DF2 against r²SCAN+rVV10": {"on_each_member's_sign": {"agree": 2, "disagree": 0}, "on_each_pair's_order": {"agree": 1, "disagree": 0}, "mean_difference": -0.09, "mean_absolute_difference_as_percent_of_the_mean_size": 1.7, "mean_absolute_difference_in_changes_between_members_as_percent_of_their_mean_size": 13.1}, "RPBE against r²SCAN+rVV10": {"on_each_member's_sign": {"agree": 2, "disagree": 0}, "on_each_pair's_order": {"agree": 1, "disagree": 0}, "mean_difference": -0.115, "mean_absolute_difference_as_percent_of_the_mean_size": 2.6, "mean_absolute_difference_in_changes_between_members_as_percent_of_their_mean_size": 25.2}}}, {"quantity": "the segregation energy from a deep layer to the lowest site in the second outermost layer of the atoms that it replaces, with any cover left in place, in eV", "methods_and_checks": ["Plane-wave PAW DFT on slabs in the DFT code, with no zero-point terms. The structures were relaxed with r²SCAN+rVV10, and any other method is a single point on those. This sort of step missed our check against measurements. Against 6 measured segregation enthalpies on Si(001) and Ge(001), r²SCAN+rVV10 was off by 0.29 eV on average (53% of their mean size), and too low in 4. On the same structures the error was 0.30 eV (53%) in HSE06-D3(BJ), 0.26 eV (47%) in rev-vdW-DF2, 0.28 eV (51%) in RPBE. Of 9 differences over 0.3 eV between those cases, r²SCAN+rVV10 had the right sign in 8, and was off by 0.39 eV (72%) on average. The references are all one laboratory's, from growth that may not have reached equilibrium, and no compound was checked. RPBE has no dispersion term, so can put a state that dispersion binds, as it does a large adsorbed molecule, far too high. The methods' agreement is therefore also counted without it. "], "members": [{"member": "H", "r²SCAN+rVV10": -2.92, "HSE06-D3(BJ)": -2.79, "rev-vdW-DF2": -2.87, "RPBE": -2.81, "ωB97M-V": -2.91}, {"member": "none", "note": "Its own record lists a doubt.", "r²SCAN+rVV10": -3.24, "HSE06-D3(BJ)": -3.04, "rev-vdW-DF2": -3.23, "RPBE": -3.22, "ωB97M-V": -3.16}], "agreement": {"margin": 0.03, "all methods but RPBE": {"on_each_member's_sign": {"agree": 2, "disagree": 0}, "on_each_pair's_order": {"agree": 1, "disagree": 0}}, "all methods": {"on_each_member's_sign": {"agree": 2, "disagree": 0}, "on_each_pair's_order": {"agree": 1, "disagree": 0}}, "HSE06-D3(BJ) against r²SCAN+rVV10": {"on_each_member's_sign": {"agree": 2, "disagree": 0}, "on_each_pair's_order": {"agree": 1, "disagree": 0}, "mean_difference": 0.165, "mean_absolute_difference_as_percent_of_the_mean_size": 5.4, "mean_absolute_difference_in_changes_between_members_as_percent_of_their_mean_size": 21.9}, "rev-vdW-DF2 against r²SCAN+rVV10": {"on_each_member's_sign": {"agree": 2, "disagree": 0}, "on_each_pair's_order": {"agree": 1, "disagree": 0}, "mean_difference": 0.03, "mean_absolute_difference_as_percent_of_the_mean_size": 1.0, "mean_absolute_difference_in_changes_between_members_as_percent_of_their_mean_size": 12.5}, "ωB97M-V against r²SCAN+rVV10": {"on_each_member's_sign": {"agree": 2, "disagree": 0}, "on_each_pair's_order": {"agree": 1, "disagree": 0}, "mean_difference": 0.045, "mean_absolute_difference_as_percent_of_the_mean_size": 1.5, "mean_absolute_difference_in_changes_between_members_as_percent_of_their_mean_size": 21.9}, "RPBE against r²SCAN+rVV10": {"on_each_member's_sign": {"agree": 2, "disagree": 0}, "on_each_pair's_order": {"agree": 1, "disagree": 0}, "mean_difference": 0.065, "mean_absolute_difference_as_percent_of_the_mean_size": 2.1, "mean_absolute_difference_in_changes_between_members_as_percent_of_their_mean_size": 28.1}}}]}